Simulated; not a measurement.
{"formula": "Tm2ZnS4", "space_group": "Pnma", "property": "relaxed structure and ground state", "method": {"name": "PBE", "program": "VASP 6.6.1", "in_general": "The crystal is relaxed with density functional theory in VASP, a plane-wave PAW code, using PBE, a GGA functional, with spin. DFT starts from a learned potential's guess (PET-MAD or PET-OMat) where that lies near the starting structure, and from the starting structure too where the guess goes far. A few collinear magnetic orders are tried wherever a moment survives, and the relaxation keeps the starting symmetry unless such an order lowers it. All this is at 0 K, for perfectly ordered crystals, without zero-point energy, spin–orbit coupling, a Hubbard U or long-range dispersion forces. VASP gives the energies, forces and stresses, and our own optimiser moves the atoms and the cell, with the stress corrected for the finite cutoff.", "caveats": ["Tm's empty 4f level may really lie below the conduction band, and narrow the gap.", "Holding 4f in the core can leave false steps in formation energy against La and Lu, which keep it in the valence. We haven't measured them in PBE. A frozen 4f shell overstates the lanthanides' contraction. In our r²SCAN tests against measured cells, insulators' volumes were typically 2% too large with Pr or Nd and 1 to 2% too small with Dy to Tm, against 0.5% too large with Y, La or Lu.", "Our PAW files hold the 4f electrons of Tm in the core, as those of a trivalent ion, so its 4f moments and levels are left out unless a method treats that shell by name."]}, "notes": ["Tm is calculated as trivalent, with its 4f electrons held in the core, so their moment and levels are left out.", "Holding 4f in the core can leave false steps in formation energy against La and Lu, which keep it in the valence. We haven't measured them in PBE. A frozen 4f shell overstates the lanthanides' contraction. In our r²SCAN tests against measured cells, insulators' volumes were typically 2% too large with Pr or Nd and 1 to 2% too small with Dy to Tm, against 0.5% too large with Y, La or Lu. Tm's empty 4f level may really lie below the conduction band, and narrow the gap."], "values": {"volume_Å3_per_atom": 23.47, "density_g_per_cm3": 5.37, "formation_energy_eV_per_atom": -1.708, "band_gap_eV": 2.38, "least_direct_gap_eV": 2.38, "magnetic_order_without_4f_moments": "none"}, "structure": {"cell": {"a": 13.394, "b": 7.799, "c": 6.292}, "sites": [["Tm", "4a", 0, 0, 0], ["Tm", "4c", 0.2348, 0.25, 0.4971], ["Zn", "4c", 0.4084, 0.25, 0.9117], ["S", "4c", 0.0709, 0.25, 0.7451], ["S", "4c", 0.4096, 0.25, 0.2772], ["S", "8d", 0.1683, 0.512, 0.2428]], "relaxed_in": "PBE", "starting_structure": "a measured one from the Crystallography Open Database", "before_relaxation": {"space_group": "Pnma", "cell": {"a": 13.308, "b": 7.769, "c": 6.285}, "sites": [["Tm", "4a", 0, 0, 0], ["Tm", "4c", 0.2335, 0.25, 0.4944], ["Zn", "4c", 0.4074, 0.25, 0.9141], ["S", "4c", 0.0703, 0.25, 0.745], ["S", "4c", 0.41, 0.25, 0.279], ["S", "8d", 0.1682, 0.5129, 0.2421]]}}, "measured": ["Measured at an unlisted temperature: a = 13.308 Å, b = 7.769 Å and c = 6.285 Å (Lemoine et al., Acta Crystallographica C, 1990; COD 9007748). The relaxed volume is 1.1% larger. In the measured cell, the relaxed fractional coordinates put every atom within 0.03 Å of its measured place."], "notes_on_the_results": {"notes": ["Relaxed Tm₂ZnS₄: space group Pnma, 28 atoms in the primitive cell, 23.47 Å³ per atom, 5.37 g/cm³", "Neighbours: Tm1 has 6 S (2 at 2.69, 2 at 2.70 and 2 at 2.72 Å) [TmS₆ octahedron, angles 84 to 96°]. Tm2 has 6 S (1 at 2.69, 1 at 2.72 and 4 at 2.74 Å) [TmS₆ octahedron, angles 83 to 96°]. Zn has 4 S (1 at 2.30, 2 at 2.37 and 1 at 2.39 Å) [ZnS₄ tetrahedron, angles 102 to 117°]. S1 has 1 Zn at 2.39 Å and 3 Tm (1 at 2.69 and 2 at 2.70 Å). S2 has 1 Zn at 2.30 Å and 3 Tm (2 at 2.69 and 1 at 2.72 Å). S3 has 1 Zn at 2.37 Å and 3 Tm (1 at 2.72 and 2 at 2.74 Å). The shortest Tm–Zn distance is 3.47 Å and Tm–Tm 3.90 Å.", "Formation energy: −1.708 eV per atom, from hcp Tm (space group P6_3/mmc), hcp Zn (space group P6_3/mmc) and orthorhombic S₈ (space group Fddd).", "Magnetism: no moments survive from a start with parallel spins. Tm's 4f moment is left out, since its 4f electrons are held in the core.", "Band gap (PBE): 2.38 eV, direct, at Γ."]}, "run_times": {"this_calculation": ["The learned potential PET-OMat, first guess at the structure, which DFT may not use (28 atoms): 7 s on 4 vCPUs (Intel Xeon).", "VASP, PBE single point, 2 runs (28 atoms): 65 s (8 k-points, spin-polarised, light settings) and 91 s (36 k-points) on 32 vCPUs (Intel Xeon).", "The learned potential PET-OMat, finite-difference Hessian to precondition DFT's relaxation (28 atoms): 9 s on 4 vCPUs (Intel Xeon).", "VASP, PBE relaxation (28 atoms, 8 k-points, 3 steps): 1.8 min on 32 vCPUs (Intel Xeon).", "VASP, PBE single point with band energies (28 atoms, 18 k-points, bands at 40 k-points): 4.2 min on 32 vCPUs (AMD EPYC).", "Together these used 4.6 vCPU-hours."]}}